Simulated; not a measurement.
{"formula": "Nb4CS5", "space_group": "C2/m", "property": "band gap", "method": {"name": "HSE06, without phonons or spin–orbit coupling", "program": "dft", "known_error": "In our tests HSE06 closed several narrow gaps, of up to 0.3 eV, and an optical one of 0.75 eV. A zero can also be false where the real crystal has a lower symmetry."}, "notes": ["The calculation keeps the crystal's symmetry, so it could miss a gap that needs orbitals or charges to order, or atoms to pair."], "structure": {"cell": {"a": 15.269, "b": 3.377, "c": 6.933, "beta": 103.23}, "sites": [["Nb", "4i", 0.1424, 0, 0.0746], ["Nb", "4i", 0.4988, 0, 0.2119], ["C", "2a", 0, 0, 0], ["S", "2c", 0, 0, 0.5], ["S", "4i", 0.329, 0, 0.1678], ["S", "4i", 0.3381, 0, 0.6616]], "relaxed_in": "r²SCAN", "starting_structure": "a calculated one from the Alexandria database"}, "values": {"band_gap_eV": 0.0}, "ground_state": {"method": "r²SCAN", "program": "dft", "energy_above_hull_meV_per_atom": 57, "band_gap_eV": 0.0, "magnetic_order": "none"}, "run_times": {"this_property": ["HSE06 single point with band energies (10 atoms, 96 k-points, bands at 7 k-points): 21 s on 16 vCPUs (AMD EPYC).", "HSE06 single point (10 atoms, 96 k-points): 18 s on 16 vCPUs (AMD EPYC).", "Together these used 10 vCPU-minutes."]}}